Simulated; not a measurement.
{"step": "H2* + I* → HI* + H*", "face": "HfSi(210)", "about": "Part of a network of reactions for the thermal atomic layer deposition of HfSi on itself. The slab was cut from the crystal at rev-vdW-DF2's lattice (a = 6.878, b = 3.778, c = 5.234 Å), and is 6.0 Å thick, with its lowest 42% of atoms held and Si outermost. In rev-vdW-DF2 it had the lowest surface energy of 39 endings of 9 low-index faces that aren't polar, each in its smallest cell, at chemical potentials midway between those of the film's equilibria with its two neighbouring solids. In rev-vdW-DF2's tests of this slab with Cl, CO and an adatom, a finer k-mesh than the energies' moved an energy of adsorption by up to 0.004 eV (0.2%), a wider cell (where the site was the same) by 0.009 eV (0.5%), and more held layers by 0.07 eV (4.1%), where the percentages are of those energies' mean size.", "method": "Plane-wave PAW DFT in our DFT code. rev-vdW-DF2 made the structures and vibrations, from starts that learned potentials proposed, and r²SCAN+rVV10, optB88-vdW and RPBE are single points on those structures. optB88-vdW is close kin to rev-vdW-DF2, so their agreement shows little, and RPBE has no dispersion, so it binds large fragments too weakly. A star marks what is adsorbed. Each fragment is alone in its cell on a clean face, where a film that grows is crowded and rough. Energies are electronic, with no zero-point energy unless they say so. The slab is Hf24Si24, with its lowest 20 atoms held, in a cell of 1.07 nm² by 22.5 Å, with a dipole correction. Its k-mesh is 2×2 shifted for structures and 3×3 for energies, which are extrapolated from a Gaussian smearing of 0.2 eV. Each energy had a search for lower electronic states. rev-vdW-DF2's also tested for a magnet, and the other methods have spin only where it found one. Wavenumbers are with the slab held still, so by the reduced mass the stretch of a bond to one of its atoms is too low, by up to about half where that atom is much the lighter. Reactants and products are each at their lowest found, and apart, from runs that aren't among those timed here. For a metal complex that any cycle doses, a whole silane, H2, O2, O3 and N2O, that is only among the forms in which it lands from the gas. Atoms count as bonded within 1.22 times the sum of their covalent radii plus 0.1 Å, and hollows of different stacking aren't told apart.", "search": "The learned potential PET-MAD began 36 scans and 80 guesses with the bonds half made, and refined the lowest, which it also tried at 24 other places. Another learned potential climbed from 32 copies of the lowest tops. DFT tried 3 of the lowest paths, and a lower one may exist. Moves between sites and conformers are taken to be faster than the step. One calculator jumped between all these structures, which is the likely cause of any warning on its trajectory's energy.", "known_errors": ["Against 15 barriers of small molecules on Ru, Rh, Ir and NiAl, derived from measurements (three are those of functionals that match molecular beams, one of them RPBE), the mean absolute error was 0.41 eV (46% of the mean size) in rev-vdW-DF2, 0.50 (55%) in r²SCAN+rVV10, 0.35 (39%) in optB88-vdW and 0.16 (18%) in RPBE. On average rev-vdW-DF2 put the 7 from the gas 0.56 eV (77%) too low, the 5 splittings on the surface 0.29 eV (31%) too low and the 3 recombinations 0.28 eV (22%) too high. In rev-vdW-DF2, 29 differences between them of over 0.2 eV (0.87 on average) were 58% off, and 86% had the right sign. So rev-vdW-DF2 missed our pass mark (0.2 eV and 25%, with differences under 50% off and 85% right in sign). RPBE met it. Trends between faces are barely tested. No measured case had a halogen, a precursor or a large ligand, or was on Mo or a silicide.", "A random 162 steps were searched again on PET-MAD alone, about three times as hard and from another seed. In rev-vdW-DF2 its top was over 0.1 eV lower (about 14% of a typical barrier) in 24, and that much higher in 11. Only 10 of the lower ones were converged saddles that lead to the products, and those were at most 0.5 eV lower.", "As a test of the program alone, VASP made r²SCAN+rVV10 single points on the same structures for 1099 steps of smaller fragments without spin. Its barriers differed from our DFT code's by a mean 0.004 eV (0.6% of their mean size), and by at most 0.03."], "outcome": "The top is a saddle that was converged on DFT's forces, with a negative curvature along its mode. DFT relaxations from its two sides gave the structures before and after it. Those could stop at 0.05 eV/Å, so either may be a shelf and no true minimum.", "top_above_the_reactants_eV": {"rev-vdW-DF2": 1.43, "r²SCAN+rVV10": 1.52, "optB88-vdW": 1.5, "RPBE": 1.54, "range": "0.11 eV, 7% of their mean size (0.09 eV without RPBE)"}, "reaction_energy_eV": {"rev-vdW-DF2": 1.22, "r²SCAN+rVV10": 1.29, "optB88-vdW": 1.3, "RPBE": 1.27, "range": "0.08 eV, 6% of their mean size (0.08 eV without RPBE)", "signs": "agree"}, "rates": {"about": "By transition-state theory, at kT/h over the highest in free energy of the top and the two sides, with no tunnelling, diffusion or count of equivalent paths. Where two fragments meet, a constant is per site, and is to be multiplied by both coverages. The adsorbate's atoms vibrate harmonically on a rigid slab, with imaginary modes and those under 50 cm⁻¹ raised to that, which understates the entropy of what is loosely bound.", "°C": [200, 300, 400], "forward": {"rev-vdW-DF2_zero_point_change_to_the_top_eV": -0.11, "rev-vdW-DF2_prefactor_over_the_top_at_300_°C_per_s": "1.3e+12", "log10_rate_constant_per_s": {"rev-vdW-DF2": [-1.9, 0.5, 2.2], "r²SCAN+rVV10": [-2.9, -0.3, 1.5], "optB88-vdW": [-2.7, -0.1, 1.7], "RPBE": [-3.1, -0.5, 1.4], "range": [1.2, 1.0, 0.8], "range_without_RPBE": [1.0, 0.8, 0.7]}}, "backward": {"rev-vdW-DF2_zero_point_change_to_the_top_eV": -0.05, "rev-vdW-DF2_prefactor_over_the_top_at_300_°C_per_s": "2.0e+12", "log10_rate_constant_per_s": {"rev-vdW-DF2": [10.7, 11.0, 11.2], "r²SCAN+rVV10": [10.3, 10.7, 10.9], "optB88-vdW": [10.7, 11.0, 11.2], "RPBE": [10.0, 10.4, 10.7], "range": [0.7, 0.6, 0.5], "range_without_RPBE": [0.4, 0.3, 0.3]}}}, "in_rev-vdW-DF2": {"apart": {"H2*": "H to 1 Hf (×2)", "I*": "I to 1 Hf", "H*": "H to 2 Hf", "HI*": "I to 1 Hf"}, "along_the_path": {"before": {"eV_against_the_top_on_the_structures_mesh": -1.31, "parting_H1–H2_Å": 0.81, "forming_H2–I3_Å": 3.15, "bonded": "H to 1 Hf (×2); I to 1 Hf"}, "top": {"eV_against_the_top_on_the_structures_mesh": 0.0, "parting_H1–H2_Å": 1.67, "forming_H2–I3_Å": 1.7, "bonded": "H to 2 Hf; I to 1 Hf"}, "after": {"eV_against_the_top_on_the_structures_mesh": -0.2, "parting_H1–H2_Å": 4.38, "forming_H2–I3_Å": 1.67, "bonded": "H to 2 Hf; I to 1 Hf"}}, "at_the_top": {"bonds_to_the_slab_Å": {"H1–Hf(s)": [2.06, 2.07], "I3–Hf(s)": [3.11]}, "own_bonds_Å": {"H2–I3": 1.7}, "bader_charge_e": -0.56, "bader_charges_e": {"H1": -0.5, "H2": 0.01, "I3": -0.07}, "work_function_eV": {"clean": 4.4, "with_it": 4.21}, "d_band_centre_of_the_bonded_atoms_when_clean_eV": 1.4, "largest_move_of_a_slab_atom_Å": 0.21, "wavenumbers_cm-1": "50i 35 63 269 362 503 731 1105 1558", "structure_Å": "H1 0.00 0.00 0.64; H2 0.09 -1.15 1.84; I3 0.16 -2.71 2.53; Hf(s) 1.40 -0.42 -0.83; Hf(s) -1.52 0.93 -0.40; Hf(s) 0.78 -3.69 -0.35"}}, "run_times": ["a search for a fragment's poses with the learned potential PET-MAD (50 atoms): 146 s on 16 vCPUs (AMD EPYC).", "a search for a step's saddles with the learned potential PET-MAD (51 atoms): 1,543 s on 16 vCPUs (Intel Xeon).", "rev-vdW-DF2 search for a saddle and its ends in our DFT code, with the learned potential PET-MAD choosing the steps, 2 runs (51 atoms): 343 to 683 s each on 16 vCPUs (AMD EPYC, Intel Xeon).", "rev-vdW-DF2 relaxation of a slab in our DFT code (48 atoms): 69 s on 16 vCPUs (Intel Xeon).", "rev-vdW-DF2 single point on a slab in our DFT code, with a search for lower electronic states, 3 runs (48 to 51 atoms): 25 to 570 s each on 16 vCPUs (Intel Xeon).", "r²SCAN+rVV10 single point on a slab in our DFT code, with a search for lower electronic states, 2 runs (48 to 51 atoms): 90 to 141 s each on 16 vCPUs (AMD EPYC, Intel Xeon).", "optB88-vdW single point on a slab in our DFT code, with a search for lower electronic states, 2 runs (48 to 51 atoms): 44 to 50 s each on 16 vCPUs (AMD EPYC, Intel Xeon).", "RPBE single point on a slab in our DFT code, with a search for lower electronic states, 2 runs (48 to 51 atoms): 24 to 42 s each on 16 vCPUs (AMD EPYC, Intel Xeon).", "searches for saddles and their ends with a learned potential, and not DFT (51 atoms): 14 s on one shared H100.", "rev-vdW-DF2 force constants of an adsorbate by finite differences in our DFT code (51 atoms): 214 s on 16 vCPUs (AMD EPYC)."]}